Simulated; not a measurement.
{"formula": "EuIr2B2", "space_group": "Fddd", "property": "electric field gradients and quadrupole couplings", "method": {"name": "r²SCAN", "program": "dft", "known_error": "These runs use the DFT code's usual PAW data, as the ground state did."}, "notes": ["The gradients are for atoms at rest. Vzz is the tensor's principal value of largest size. A coupling is the size of eQVzz/h, for the isotope's tabulated quadrupole moment Q (Stone, IAEA, INDC(NDS)-0833, 2021).", "Spin–orbit coupling is left out, which can move the gradients at and beside Eu and Ir. In our tests it moved some heavy elements' by next to nothing, and Bi's in Bi₂Se₃ by over half.", "We haven't compared a gradient at Eu with measurement, so the known error doesn't cover it.", "The gradients are those of the magnetic state, whose order, uneven filling of the orbitals or slight distortion can give a site a gradient or an asymmetry that the structure's symmetry forbids. Where it makes a site's atoms differ, the largest is given. An NQR line leaves out the hyperfine field of that order, which would split it.", "The remaining notes are on the crystal's structure and ground state.", "r²SCAN puts Eu's filled 4f levels too high, which narrows the gap of a compound of divalent Eu or closes it, and its volume can be 5% too small. It also binds trivalent Eu too weakly, by about 0.6 eV for each Eu atom beyond its usual error, in our test against measurement.", "r²SCAN can choose the wrong magnetic order in a metal."], "caution": "Some of these results are doubtful; see the notes after them.", "values": {"sites": {"Eu": {"Vzz_1e21_V_per_m2": 11.6, "asymmetry": 0.1, "isotope": "151Eu", "quadrupole_coupling_size_MHz": 253, "highest_NQR_line_MHz": 75.6}, "Ir": {"Vzz_1e21_V_per_m2": 29.9, "asymmetry": 0.16, "Vzz_axis": "at 68° to its shortest bond (to B)", "isotope": "191Ir", "quadrupole_coupling_size_MHz": 591, "highest_NQR_line_MHz": 297}, "B": {"Vzz_1e21_V_per_m2": -1.16, "asymmetry": 0.99, "isotope": "11B", "quadrupole_coupling_size_MHz": 1.14, "highest_NQR_line_MHz": 0.655}}}, "structure": {"origin_choice": 2, "cell": {"a": 6.041, "b": 9.346, "c": 10.639}, "sites": [["Eu", "8a", 0.125, 0.125, 0.125], ["Ir", "16g", 0.125, 0.125, 0.4941], ["B", "16f", 0.125, 0.4483, 0.125]], "relaxed_in": "r²SCAN", "starting_structure": "a measured one from the Crystallography Open Database"}, "ground_state": {"method": "r²SCAN", "program": "dft", "energy_above_hull_meV_per_atom": 0, "magnetic_order": "ferromagnetic"}, "notes_on_the_results": {"notes": ["By Löwdin's projections in the DFT code, Ir's d orbitals hold 7.83 electrons, and dxy + dx²−y² − (dxz + dyz)/2 − dz² is −0.33, with z along the axis of Vzz. These counts move charge from anions to cations, so they compare only between sites with like neighbours, and to about 0.03 electron. A positive imbalance makes Vzz more positive, but uneven p orbitals, which aren't counted, often outweigh it.", "The gradient at Ir is less sure than the known error says.", "At Eu and B, a coarser mesh of k-points may change the gradient by up to a quarter, or by 0.04 × 10²¹ V/m² where it is small.", "Where the asymmetry is near 1, Vzz's sign and axis say little.", "The remaining notes are on the crystal's structure and ground state.", "Spin–orbit coupling takes the ground state's density of states at the Fermi level from 0.36 to 0.61 per eV per atom. So large a change may come from a sharp peak, and is then unreliable."]}, "run_times": {"this_property": ["r²SCAN single point with electric field gradients (10 atoms, 2,880 k-points, spin-polarised): 85 s on 16 vCPUs (Intel Xeon).", "r²SCAN single point with electric field gradients on a coarser k-mesh as a check (10 atoms, 1,296 k-points, spin-polarised): 4.0 min on 4 vCPUs (Intel Xeon).", "r²SCAN single point (10 atoms, 576 k-points, spin-polarised): 29 s on 16 vCPUs (AMD EPYC).", "Together these used 47 vCPU-minutes."]}}